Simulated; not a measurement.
{"material": "amorphous Al₀.₇Ti₀.₃O₁.₆₅ on GaN", "family": "amorphous insulators on GaN and silicon carbide", "design": {"channel": "GaN", "host": "Al", "guest": "Ti", "share": 0.3, "nitrogen": 0}, "what": "one cell of amorphous Al₀.₇Ti₀.₃O₁.₆₅", "formula": "Al30Ti13O71", "method": "Quenched from the melt with the learned potential PET-MAD, which also gave the vibrations, and relaxed with its cell in r²SCAN (our DFT code). The gap with vibrations is from one snapshot, so its difference from the gap at rest is noisy. A gap is at Γ. It passes over one filled level for every 20 anions, and up to as many empty ones that are spread over fewer than ten atoms. The optical permittivity is from r²SCAN in VASP.", "check_against_measurements": {"summary": "Barriers for holes were compared with 18 photoemission values from three groups, mostly of simple oxides on GaN. A change of insulator within one group's values was 0.63 eV off, against 1.03 eV for predicting no change, but among the metal oxides alone it was hardly better than predicting no change. Barriers for electrons failed the same check (1.6 eV off, no better than no change), and oxynitrides, the interface's own dipole and the other properties are unchecked.", "properties": {"barrier for holes": {"bar": "missed, with an error in a change of 0.63 eV, where 0.5 was allowed and predicting no change gives 1.03", "least_change_taken_as_resolved": "0.65 eV"}}, "failed": {"barrier for electrons": "an error in a change of 1.63 eV, against a bar of 0.50 and 1.60 for predicting no change"}}, "known_limit": "Against 12 measured cases on GaN and SiC, ten of this method's conduction edges were within about 0.8 eV, as often high as low. MgO's was about 3 eV too low, and that of an oxide of Al and Ti 1.5 eV too high. So a change in the barrier for electrons between insulators was no better than predicting none.", "caveats": ["By our own rule, a cell is partly crystallised if its cations' strongest Bragg peak is over half a perfect crystal's. Glassy ones have 0.15 to 0.4 of it, and some lie between.", "The hybrid's gaps of these glasses can miss those of real films by about 2 eV either way. Silica's is 9.9 eV against a measured 8.9 (Afanas'ev and Stesmans, 2000), and MgO's barriers on GaN are 2.3 eV for holes and 0.1 for electrons, against a measured 1.2 and 2.8 (Supardan and colleagues, 2019)."], "quench_ps": 13.8, "partly_crystallised": false, "density_g_cm3": 2.961, "optical_permittivity_zz": 3.196, "gap_ev": {"r2scan": 3.428, "hse06": 4.747, "dielectric_dependent_pbe0": 6.173, "dielectric_dependent_pbe0_with_vibrations": 5.803}, "cations": {"Al": {"anions_around": 4.433, "median_bond_angstrom": 1.801}, "Ti": {"anions_around": 5.231, "median_bond_angstrom": 1.923}}, "largest_force_left_ev_angstrom": 0.049, "structure_from_learned_potential": {"lattice_angstrom": [[11.292, 0.0, 0.0], [0.0, 11.292, 0.0], [0.0, 0.0, 11.292]], "sites_fractional": [["O", 0.8084, 0.3976, 0.6986], ["O", 0.3915, 0.0314, 0.7171], ["O", 0.5412, 0.9273, 0.3334], ["O", 0.2297, 0.4526, 0.6596], ["Al", 0.7091, 0.8349, 0.0794], ["Al", 0.2754, 0.0284, 0.456], ["Al", 0.6855, 0.1526, 0.6663], ["Al", 0.409, 0.0326, 0.8713], ["O", 0.9452, 0.2438, 0.8357], ["O", 0.8474, 0.4036, 0.9954], ["O", 0.5216, 0.0965, 0.1615], ["Al", 0.6037, 0.7915, 0.325], ["O", 0.9615, 0.1446, 0.4147], ["O", 0.5135, 0.3649, 0.022], ["O", 0.05, 0.4791, 0.831], ["Ti", 0.8036, 0.5834, 0.0056], ["Al", 0.5185, 0.822, 0.858], ["O", 0.9325, 0.3673, 0.224], ["O", 0.8698, 0.1409, 0.1244], ["Al", 0.9896, 0.0447, 0.0822], ["O", 0.0506, 0.6602, 0.6577], ["Al", 0.8463, 0.2968, 0.1141], ["O", 0.7346, 0.792, 0.2308], ["Al", 0.5126, 0.5184, 0.9514], ["O", 0.1379, 0.2594, 0.2989], ["O", 0.7154, 0.9868, 0.0512], ["Al", 0.2017, 0.1843, 0.9653], ["O", 0.894, 0.4034, 0.4278], ["O", 0.0823, 0.1659, 0.0554], ["O", 0.5361, 0.5643, 0.6636], ["O", 0.5155, 0.703, 0.2316], ["O", 0.5631, 0.8067, 0.0239], ["O", 0.3574, 0.6799, 0.623], ["Al", 0.0116, 0.0093, 0.3551], ["O", 0.259, 0.7241, 0.0484], ["O", 0.7002, 0.2752, 0.1717], ["O", 0.7605, 0.2096, 0.5418], ["O", 0.3102, 0.0742, 0.3109], ["O", 0.4378, 0.5735, 0.0846], ["Al", 0.1045, 0.6658, 0.3738], ["Ti", 0.9116, 0.7837, 0.2508], ["Al", 0.6543, 0.1328, 0.4413], ["O", 0.3779, 0.9299, 0.5092], ["Ti", 0.2021, 0.406, 0.5034], ["O", 0.3847, 0.4726, 0.8489], ["O", 0.6867, 0.1971, 0.9405], ["O", 0.6003, 0.2756, 0.7153], ["O", 0.1704, 0.7573, 0.4787], ["Al", 0.4509, 0.3367, 0.3615], ["O", 0.9282, 0.888, 0.1227], ["Ti", 0.2208, 0.4493, 0.8165], ["Al", 0.0757, 0.1404, 0.5388], ["Ti", 0.5697, 0.285, 0.8849], ["O", 0.6192, 0.4493, 0.8503], ["O", 0.2375, 0.1289, 0.5782], ["O", 0.0994, 0.7578, 0.2431], ["O", 0.2434, 0.6493, 0.8149], ["Al", 0.5584, 0.5523, 0.1931], ["Al", 0.6222, 0.5386, 0.4237], ["O", 0.3418, 0.354, 0.4669], ["Ti", 0.4449, 0.2326, 0.1022], ["Al", 0.4839, 0.9613, 0.6142], ["O", 0.549, 0.23, 0.401], ["Al", 0.6989, 0.0456, 0.9077], ["O", 0.7162, 0.544, 0.2973], ["O", 0.0423, 0.0799, 0.6855], ["O", 0.3699, 0.8746, 0.9035], ["Ti", 0.7023, 0.1161, 0.1761], ["O", 0.9456, 0.6432, 0.3586], ["O", 0.038, 0.7423, 0.8873], ["O", 0.2387, 0.0709, 0.8658], ["Al", 0.9339, 0.0938, 0.7981], ["Al", 0.6384, 0.4411, 0.694], ["O", 0.6064, 0.0515, 0.5745], ["O", 0.8548, 0.5776, 0.8469], ["Al", 0.3995, 0.5996, 0.7564], ["O", 0.9169, 0.8877, 0.3621], ["O", 0.9375, 0.9963, 0.9223], ["O", 0.0754, 0.299, 0.5209], ["O", 0.2099, 0.3117, 0.884], ["Al", 0.9563, 0.8442, 0.9713], ["Al", 0.8049, 0.359, 0.5441], ["Ti", 0.9044, 0.3937, 0.8387], ["Al", 0.1898, 0.8442, 0.1488], ["Al", 0.1918, 0.1484, 0.2115], ["Al", 0.5106, 0.7027, 0.592], ["O", 0.4475, 0.1767, 0.9208], ["O", 0.5676, 0.9765, 0.8601], ["O", 0.8087, 0.7612, 0.9813], ["Ti", 0.874, 0.5117, 0.2899], ["Al", 0.9967, 0.6246, 0.796], ["O", 0.6749, 0.4475, 0.5342], ["O", 0.3933, 0.3129, 0.2211], ["Al", 0.432, 0.9935, 0.2498], ["O", 0.595, 0.6947, 0.4578], ["O", 0.1216, 0.9993, 0.4614], ["O", 0.1928, 0.8692, 0.7259], ["O", 0.7307, 0.0727, 0.3217], ["O", 0.5362, 0.8261, 0.6861], ["Al", 0.0013, 0.2922, 0.3629], ["Ti", 0.4264, 0.7403, 0.0913], ["O", 0.0917, 0.0161, 0.2181], ["O", 0.2957, 0.1585, 0.0888], ["O", 0.3458, 0.8767, 0.1782], ["Ti", 0.1913, 0.7304, 0.629], ["O", 0.6528, 0.5611, 0.0585], ["O", 0.49, 0.6673, 0.8696], ["Ti", 0.2138, 0.7886, 0.9041], ["Ti", 0.2188, 0.0309, 0.7108], ["O", 0.5116, 0.4815, 0.3305], ["O", 0.7772, 0.0724, 0.7674], ["O", 0.1234, 0.8951, 0.0143], ["O", 0.1565, 0.524, 0.4053], ["O", 0.89, 0.6002, 0.1413]]}, "structure_after_r2scan": {"lattice_angstrom": [[11.05, -0.068, 0.037], [-0.068, 11.373, 0.366], [0.037, 0.366, 11.47]], "sites_fractional": [["O", 0.8015, 0.4174, 0.6943], ["O", 0.4116, 0.0342, 0.7199], ["O", 0.5318, 0.9107, 0.333], ["O", 0.2346, 0.4629, 0.6578], ["Al", 0.7141, 0.8337, 0.0845], ["Al", 0.2747, 0.0245, 0.4626], ["Al", 0.6879, 0.1583, 0.6634], ["Al", 0.4278, 0.0198, 0.8727], ["O", 0.9398, 0.2622, 0.8208], ["O", 0.8539, 0.4056, 0.9991], ["O", 0.5071, 0.0921, 0.1603], ["Al", 0.5991, 0.7806, 0.3206], ["O", 0.9568, 0.1576, 0.4334], ["O", 0.5001, 0.3506, 0.0207], ["O", 0.0493, 0.4846, 0.832], ["Ti", 0.8137, 0.5818, 0.0094], ["Al", 0.5359, 0.8128, 0.8536], ["O", 0.9152, 0.3652, 0.2418], ["O", 0.8657, 0.1555, 0.1239], ["Al", 0.9839, 0.0602, 0.1004], ["O", 0.0527, 0.6723, 0.6583], ["Al", 0.8358, 0.3072, 0.125], ["O", 0.7393, 0.7934, 0.2369], ["Al", 0.5127, 0.5071, 0.9516], ["O", 0.1382, 0.28, 0.3144], ["O", 0.7098, 0.9863, 0.0618], ["Al", 0.1904, 0.162, 0.9464], ["O", 0.9011, 0.4215, 0.438], ["O", 0.0422, 0.1147, 0.9643], ["O", 0.5333, 0.5634, 0.6718], ["O", 0.5207, 0.6952, 0.2215], ["O", 0.5784, 0.7915, 0.0154], ["O", 0.3583, 0.6845, 0.6247], ["Al", 0.0088, 0.0367, 0.3614], ["O", 0.2632, 0.711, 0.0433], ["O", 0.6844, 0.2735, 0.1662], ["O", 0.7545, 0.2279, 0.536], ["O", 0.3071, 0.0608, 0.314], ["O", 0.4434, 0.5647, 0.0819], ["Al", 0.1038, 0.6743, 0.3769], ["Ti", 0.9163, 0.8048, 0.2594], ["Al", 0.659, 0.1425, 0.4399], ["O", 0.3753, 0.9282, 0.5265], ["Ti", 0.2041, 0.4138, 0.5073], ["O", 0.375, 0.4711, 0.8561], ["O", 0.6952, 0.1854, 0.94], ["O", 0.5975, 0.2721, 0.7213], ["O", 0.1731, 0.7663, 0.4727], ["Al", 0.4386, 0.3259, 0.3544], ["O", 0.9369, 0.9064, 0.1234], ["Ti", 0.2152, 0.4375, 0.8114], ["Al", 0.0793, 0.1459, 0.5515], ["Ti", 0.576, 0.2714, 0.8877], ["O", 0.6187, 0.4376, 0.8538], ["O", 0.2487, 0.1293, 0.5749], ["O", 0.1026, 0.7663, 0.243], ["O", 0.2419, 0.6531, 0.8138], ["Al", 0.566, 0.5475, 0.1881], ["Al", 0.6055, 0.5299, 0.4168], ["O", 0.3443, 0.3609, 0.4678], ["Ti", 0.4252, 0.2229, 0.0948], ["Al", 0.4946, 0.9601, 0.6167], ["O", 0.5379, 0.2208, 0.3966], ["Al", 0.7293, 0.0328, 0.9039], ["O", 0.7104, 0.5467, 0.2966], ["O", 0.0606, 0.0884, 0.7039], ["O", 0.3849, 0.8613, 0.9025], ["Ti", 0.6923, 0.1148, 0.1727], ["O", 0.9408, 0.6574, 0.3583], ["O", 0.0383, 0.7473, 0.8852], ["O", 0.2588, 0.0537, 0.8689], ["Al", 0.949, 0.1038, 0.8186], ["Al", 0.6323, 0.4399, 0.6963], ["O", 0.6165, 0.0543, 0.5732], ["O", 0.8532, 0.5888, 0.85], ["Al", 0.3958, 0.6009, 0.7612], ["O", 0.9214, 0.9074, 0.3611], ["O", 0.8873, 0.9703, 0.9003], ["O", 0.0793, 0.3041, 0.5336], ["O", 0.204, 0.2898, 0.8581], ["Al", 0.9612, 0.8487, 0.9745], ["Al", 0.8001, 0.3748, 0.5471], ["Ti", 0.895, 0.4027, 0.8377], ["Al", 0.2011, 0.8217, 0.1332], ["Al", 0.216, 0.1803, 0.2378], ["Al", 0.5152, 0.7008, 0.5922], ["O", 0.4518, 0.1585, 0.9336], ["O", 0.5895, 0.9663, 0.8564], ["O", 0.8225, 0.7561, 0.0054], ["Ti", 0.8736, 0.5206, 0.2927], ["Al", 0.0002, 0.633, 0.7976], ["O", 0.6585, 0.4461, 0.5334], ["O", 0.3636, 0.2795, 0.2289], ["Al", 0.4246, 0.9795, 0.2481], ["O", 0.5833, 0.6822, 0.4525], ["O", 0.1161, 0.0096, 0.4698], ["O", 0.2016, 0.8719, 0.7266], ["O", 0.7245, 0.0772, 0.3207], ["O", 0.5479, 0.8205, 0.6828], ["Al", 0.9975, 0.3044, 0.3771], ["Ti", 0.4321, 0.7302, 0.0784], ["O", 0.0796, 0.0728, 0.2231], ["O", 0.2576, 0.1733, 0.0833], ["O", 0.3505, 0.8701, 0.1647], ["Ti", 0.1957, 0.7429, 0.6235], ["O", 0.6601, 0.5452, 0.0573], ["O", 0.4952, 0.6594, 0.8697], ["Ti", 0.2152, 0.7857, 0.8939], ["Ti", 0.2356, 0.0327, 0.7122], ["O", 0.5058, 0.4674, 0.3164], ["O", 0.7901, 0.0969, 0.7609], ["O", 0.1271, 0.8833, 0.0088], ["O", 0.1552, 0.533, 0.4066], ["O", 0.9038, 0.583, 0.1432]]}, "run_times": ["r²SCAN and HSE06 on the channel's crystal in our DFT code (4 atoms): 11 s on 16 vCPUs (Intel Xeon).", "melt, quench and vibrations of the glass with PET-MAD, 6 runs (114 atoms): 2,612 to 3,048 s each on 4 vCPUs (AMD EPYC).", "r²SCAN relaxation of the glass in our DFT code, 6 runs (114 atoms): 104 to 600 s each on 16 vCPUs (AMD EPYC, Intel Xeon).", "levels of the glass in our DFT code, once with HSE06 and twice with dielectric-dependent PBE0, 6 runs (114 atoms): 201 to 953 s each on 16 vCPUs (AMD EPYC).", "melt and quench of the insulator on the channel with PET-MAD, 10 runs (299 atoms): 693 to 1,829 s each on 16 vCPUs (AMD EPYC, Intel Xeon).", "r²SCAN relaxation of the stack in our DFT code, 10 runs (389 atoms): 298 to 948 s each on 16 vCPUs (AMD EPYC, Intel Xeon)."]}